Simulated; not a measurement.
{"formula": "HoNiGa", "space_group": "Pnma", "property": "relaxed structure and formation energy", "method": {"name": "r²SCAN", "program": "our DFT code", "known_error": "On compounds of trivalent lanthanides with 4f in the core in our tests, it missed measured volumes by 1.5% and five formation enthalpies by 0.1 eV per atom on average. Its competing phases and elements may have used one too. Put on one zero, their energies agreed within 0.13 meV per atom in nine of ten, but about one magnetic run in fifty ended in another state."}, "notes": ["The hull is built from a list of measured and predicted phases of these elements, in the same method. Most of those were relaxed by a learned potential and then loosely by DFT, which in a few left the potential's cell as it was.", "The states at the Fermi level are averaged over about 0.1 eV.", "Ho is calculated as trivalent, with its 4f electrons held in the core, so their moment and levels are left out. Its PAW file is pslibrary's, regenerated with an added f projector that was set by agreement with VASP.", "Holding 4f in the core leaves false steps in formation energy from one lanthanide to the next. The energy above the hull mostly cancels these steps. A frozen 4f shell overstates the lanthanides' contraction. In our r²SCAN tests against measured cells, insulators' volumes were typically 2% too large with Pr or Nd and 1 to 2% too small with Dy to Tm, against 0.5% too large with Y, La or Lu."], "structure": {"cell": {"a": 6.794, "b": 4.254, "c": 7.221}, "sites": [["Ho", "4c", 0.0182, 0.25, 0.1966], ["Ni", "4c", 0.292, 0.25, 0.9067], ["Ga", "4c", 0.1774, 0.25, 0.579]], "relaxed_in": "r²SCAN", "before_relaxation": {"source": "a measured one from the Crystallography Open Database", "space_group": "Pnma", "cell": {"a": 6.811, "b": 4.275, "c": 7.318}, "sites": [["Ho", "4c", 0.023, 0.25, 0.195], ["Ni", "4c", 0.298, 0.25, 0.911], ["Ga", "4c", 0.19, 0.25, 0.573]]}}, "values": {"formation_energy_eV_per_atom": -0.689, "energy_above_hull_meV_per_atom": 0, "band_gap_eV": 0.0, "states_at_fermi_level_per_eV_per_atom": 0.56, "unenhanced_sommerfeld_coefficient_mJ_per_K2_per_mol_of_atoms": 1.32, "density_g_per_cm3": 9.34, "volume_Å3_per_atom": 17.39, "magnetic_order_without_4f_moments": "none", "dimensions_of_bonding": 3, "is_polar": false, "nearest_neighbours_Å": {"Ni–Ga": 2.47, "Ho–Ni": 2.8}, "neighbours": {"Ho": "6 Ni at 2.80 to 3.25 Å, 6 Ga at 2.97 to 3.09 Å and 4 Ho (2 at 3.48 and 2 at 3.56 Å)", "Ni": "4 Ga (2 at 2.47, 1 at 2.49 and 1 at 2.62 Å) and 6 Ho at 2.80 to 3.25 Å", "Ga": "4 Ni (2 at 2.47, 1 at 2.49 and 1 at 2.62 Å) and 6 Ho at 2.97 to 3.09 Å"}, "shortest_distances_of_other_pairs_Å": {"Ga–Ga": 3.41, "Ni–Ni": 3.78}, "lowest_mixture_of_other_formulas": [{"formula": "Ho3Ni2Ga3", "space_group": "Cmcm", "share_of_atoms": 0.615, "formation_energy_eV_per_atom": -0.681, "structure_is_from": "Alexandria"}, {"formula": "Ho3Ni6Ga2", "space_group": "Im-3m", "share_of_atoms": 0.282, "formation_energy_eV_per_atom": -0.571, "structure_is_from": "the Materials Project"}, {"formula": "HoNiGa2", "space_group": "Cmcm", "share_of_atoms": 0.103, "formation_energy_eV_per_atom": -0.709, "structure_is_from": "the Materials Project"}], "energy_above_that_mixture_meV_per_atom": -36}, "measured": ["Measured at an unlisted temperature: a = 6.811 Å, b = 4.275 Å and c = 7.318 Å (Dopovidi Akademii Nauk Ukrains'koi RSR, Seriya A: Fiziko-Matematichni Ta Tekhnichni Nauki 41, 772, 1979; COD 1523099). The relaxed volume is 2.1% smaller. In the measured cell, the relaxed fractional coordinates put every atom within 0.10 Å of its measured place.", "Measured: volume 17.76 Å³/atom (diffraction)."], "notes_on_the_results": {"notes": ["DFT reaches this structure both by itself and after a learned potential has taken the relaxation's first steps. No distortion of lower symmetry was looked for, except any that an order of spins or orbitals brings, so the crystal may be unstable against one.", "The formation energy is relative to hcp Ho (taken without spin, though weak 5d moments would lower it by about 20 meV per atom), ferromagnetic fcc Ni and α-Ga.", "Learned potentials relaxed some other structures of this formula and put them higher, and DFT didn't calculate them, so one may still be lower. The nearest are in space groups P-62m and C2/m, and are estimated to lie about 30 and 40 meV per atom higher.", "The relaxed crystal is itself among the listed phases, one from the Materials Project, and the Materials Project or the COD lists a sample in its space group.", "No lower state came from starting with parallel or opposed spins."]}, "run_times": {"relaxation_and_ground_state": ["The learned potential PET-OMat, first guess at the structure, which DFT may not use (12 atoms): 10 s on 4 vCPUs (AMD EPYC).", "Our DFT code, r²SCAN single point, 11 runs (12 atoms): from 16 s (160 k-points, light settings) to 60 s (160 k-points, spin-polarised, light settings) on 4 vCPUs (AMD EPYC), summing to 6.0 min.", "Our DFT code, r²SCAN single point, 3 runs (spin-polarised, light settings): from 15 s (12 atoms, 160 k-points) to 29 s (24 atoms, 96 k-points) on 16 vCPUs (AMD EPYC), summing to 71 s.", "Our DFT code, r²SCAN relaxation (12 atoms, 200 k-points, 6 steps): 18 s on 16 vCPUs (AMD EPYC).", "Our DFT code, r²SCAN relaxation (12 atoms, 72 k-points, 4 steps): 17 s on 4 vCPUs (AMD EPYC).", "Our DFT code, r²SCAN single point with band energies (12 atoms, 224 k-points, bands at 204 k-points): 17 s on 16 vCPUs (AMD EPYC).", "Together these used 54 vCPU-minutes."]}}